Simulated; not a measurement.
{"formula": "Hg3SnS2F6", "space_group": "P-3m1", "property": "relaxed structure and formation energy", "method": {"name": "r²SCAN", "program": "dft", "known_error": "On oxides and halides in our tests, it missed measured formation enthalpies by 0.07 eV per atom and volumes by 1% on average. Its competing phases and elements may have used any of our builds. Put on one zero, their energies agreed within 0.13 meV per atom in nine of ten, but about one magnetic run in fifty ended in another state."}, "notes": ["A learned potential took the relaxation's first steps, and DFT finished it. No distortion of lower symmetry was looked for, except any that an order of spins or orbitals brings, so the crystal may be unstable against one.", "The values with spin–orbit coupling rest on a further run, with no atom moved. All the others leave it out.", "The hull is built from a list of measured and predicted phases of these elements, in the same method. Most of those were relaxed by a learned potential and then loosely by DFT, which in a few left the potential's cell as it was.", "The gap of a halide in r²SCAN is typically 25 to 35% too narrow, by our tests."], "caution": "Some of these results are doubtful; see the notes after them.", "structure": {"cell": {"a": 7.186, "c": 4.987}, "sites": [["Hg", "3e", 0.5, 0, 0], ["Sn", "1b", 0, 0, 0.5], ["S", "2d", "1/3", "2/3", 0.2358], ["F", "6i", 0.1315, 0.8685, 0.7237]], "relaxed_in": "r²SCAN", "before_relaxation": {"source": "a guess, made by putting other elements into another crystal's structure, and relaxing or resizing it with learned potentials", "space_group": "P-3m1", "cell": {"a": 7.18, "c": 5.025}, "sites": [["Hg", "3e", 0.5, 0, 0], ["Sn", "1b", 0, 0, 0.5], ["S", "2d", "1/3", "2/3", 0.2352], ["F", "6i", 0.1317, 0.8683, 0.7235]]}}, "values": {"formation_energy_eV_per_atom": -1.766, "energy_above_hull_meV_per_atom": 0, "cohesive_energy_eV_per_atom": 3.09, "band_gap_eV": 3.75, "gap_is_direct": false, "least_direct_gap_eV": 3.95, "density_g_per_cm3": 6.69, "volume_Å3_per_atom": 18.58, "magnetic_order": "none", "formation_energy_with_spin_orbit_eV_per_atom": -1.763, "band_gap_with_spin_orbit_eV": 3.75, "least_direct_gap_with_spin_orbit_eV": 3.84, "dimensions_of_bonding": 3, "is_polar": false, "nearest_neighbours_Å": {"Sn–F": 1.98, "Hg–S": 2.38}, "neighbours": {"Hg": "2 S at 2.38 Å (180° apart) and 4 F at 2.70 Å", "Sn": "6 F at 1.98 Å [SnF₆ octahedron]", "S": "3 Hg at 2.38 Å", "F": "1 Sn at 1.98 Å and 2 Hg at 2.70 Å"}, "shortest_distances_of_other_pairs_Å": {"Hg–Hg": 3.59}, "lowest_mixture_of_other_formulas": [{"formula": "Hg2SnF6", "space_group": "P-1", "share_of_atoms": 0.75, "formation_energy_eV_per_atom": -2.129, "structure_is_by_analogy": true}, {"formula": "HgS", "space_group": "P3_221", "share_of_atoms": 0.167, "formation_energy_eV_per_atom": -0.24, "structure_is_from": "the Materials Project"}, {"formula": "S", "share_of_atoms": 0.083}], "energy_above_that_mixture_meV_per_atom": -129}, "notes_on_the_results": {"notes": ["Through its 2 S and 4 F, Hg shares edges with 4 Hg, and corners with 4 Sn. Through its 6 F, Sn shares corners with 12 Hg.", "The formation energy is relative to solid Hg, grey Sn, orthorhombic S₈ and F₂ molecules.", "Learned potentials relaxed some other structures of this formula and put them higher, and DFT didn't calculate them, so one may still be lower. The nearest is in space group C2/m, and is estimated to lie about 55 meV per atom higher.", "The relaxed crystal is itself among the listed phases, one built by analogy with a form of Hg₃SnO₂F₆.", "No moments survive from a start with parallel spins.", "The band gap is indirect, from M to Γ. The least direct gap lies at Γ."]}, "run_times": {"relaxation_and_ground_state": ["The learned potential PET-MAD, first guess at the structure, which DFT may not use (12 atoms): 17 s on 4 vCPUs (Intel Xeon).", "r²SCAN single point, 2 runs (12 atoms): 16 s (36 k-points) and 19 s (60 k-points, spin-polarised) on 4 vCPUs (Intel Xeon).", "r²SCAN relaxation (12 atoms, 60 k-points, 4 steps): 17 s on 4 vCPUs (Intel Xeon).", "r²SCAN relaxation (12 atoms, 243 k-points, 2 steps): 10 s on 16 vCPUs (Intel Xeon).", "r²SCAN single point with band energies, 2 runs (12 atoms, 60 k-points): 17 s (bands at 27 k-points) and 19 s (bands at 55 k-points) on 4 vCPUs (Intel Xeon).", "r²SCAN+SOC single point with band energies (12 atoms, 36 k-points, bands at 8 k-points): 10 s on 16 vCPUs (Intel Xeon).", "Together these used 12 vCPU-minutes."]}}